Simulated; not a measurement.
{"material": "amorphous La₂Si₂O₇ on monolayer WSe₂", "family": "amorphous insulators on monolayer channels", "design": {"channel": "WSe2", "host": "Si", "guest": "La", "share": 0.5, "nitrogen": 0}, "what": "one cell of amorphous La₂Si₂O₇", "formula": "La18O63Si18", "method": "Quenched from the melt with the learned potential PET-MAD, which also gave the vibrations, and relaxed with its cell in r²SCAN (our DFT code). The gap with vibrations is from one snapshot, so its difference from the gap at rest is noisy. A gap is at Γ. It passes over one filled level for every 20 anions, and up to as many empty ones that are spread over fewer than ten atoms. The optical permittivity is from r²SCAN in VASP.", "check_against_measurements": {"summary": "This method failed its check, against 20 barriers for holes by photoemission on MoS₂ and WS₂ of one or more layers. A change of insulator was 1.31 eV off (root mean square), where 0.5 was allowed and predicting no change gives 1.28. The values were 1.0 eV off, and the worst, one each of TiO₂ and ZnO, 2.5 eV. Three changes of channel on silica were 0.95 eV off, against 0.57. Six conduction edges by internal photoemission were from 0.4 eV too low to 1.4 eV too high. These figures are from before hydrogen was tethered to the anions in the melt. The channel's gap, which the barrier for electrons subtracts, is unchecked, as are the density, the permittivity and the bonds.", "properties": {}}, "caveats": ["By our own rule, a cell is partly crystallised if its cations' strongest Bragg peak is over half a perfect crystal's. Glassy ones have 0.15 to 0.4 of it, and some lie between.", "The hybrid's gaps of these glasses can miss those of real films by about 2 eV either way. Silica's is 9.9 eV against a measured 8.9 (Afanas'ev and Stesmans, 2000)."], "quench_ps": 13.8, "partly_crystallised": false, "density_g_cm3": 4.399, "optical_permittivity_zz": 3.083, "gap_ev": {"r2scan": 4.722, "hse06": 5.649, "dielectric_dependent_pbe0": 7.061, "dielectric_dependent_pbe0_with_vibrations": 6.791}, "cations": {"La": {"anions_around": 7.167, "median_bond_angstrom": 2.536}, "Si": {"anions_around": 4.0, "median_bond_angstrom": 1.632}}, "largest_force_left_ev_angstrom": 0.045, "structure_from_learned_potential": {"lattice_angstrom": [[11.488, 0.0, 0.0], [0.0, 11.488, 0.0], [0.0, 0.0, 11.488]], "sites_fractional": [["O", 0.4799, 0.7669, 0.2128], ["La", 0.3561, 0.9084, 0.817], ["La", 0.1912, 0.856, 0.0872], ["O", 0.9456, 0.1934, 0.5561], ["O", 0.4798, 0.5971, 0.5184], ["O", 0.6299, 0.2691, 0.0454], ["O", 0.3233, 0.3133, 0.8175], ["La", 0.8094, 0.7376, 0.7175], ["O", 0.6881, 0.5102, 0.4131], ["O", 0.6138, 0.3631, 0.7605], ["Si", 0.7966, 0.9553, 0.4197], ["O", 0.1534, 0.9281, 0.8888], ["O", 0.0688, 0.602, 0.2824], ["O", 0.2677, 0.4992, 0.3099], ["O", 0.6549, 0.7474, 0.5703], ["La", 0.0627, 0.8671, 0.5261], ["O", 0.7975, 0.7628, 0.9471], ["O", 0.3039, 0.4997, 0.9633], ["Si", 0.7174, 0.8892, 0.936], ["O", 0.4699, 0.1628, 0.1779], ["O", 0.3192, 0.0014, 0.1554], ["La", 0.1054, 0.4162, 0.4086], ["O", 0.3376, 0.1533, 0.9881], ["O", 0.0178, 0.0439, 0.0766], ["Si", 0.8275, 0.6753, 0.0575], ["O", 0.7026, 0.0519, 0.4658], ["O", 0.8567, 0.5817, 0.5664], ["O", 0.4011, 0.967, 0.621], ["Si", 0.6056, 0.2074, 0.1656], ["Si", 0.0738, 0.1743, 0.4925], ["La", 0.2869, 0.6387, 0.6114], ["Si", 0.5503, 0.6676, 0.6203], ["O", 0.7329, 0.8738, 0.3206], ["O", 0.1715, 0.269, 0.538], ["O", 0.5639, 0.1484, 0.6793], ["O", 0.1286, 0.2323, 0.9241], ["O", 0.351, 0.8081, 0.9788], ["La", 0.4481, 0.6406, 0.0607], ["O", 0.8582, 0.6449, 0.3488], ["O", 0.9258, 0.7412, 0.1458], ["O", 0.6284, 0.5887, 0.7152], ["Si", 0.9729, 0.5309, 0.6383], ["La", 0.3521, 0.1704, 0.5944], ["O", 0.8835, 0.2096, 0.7792], ["Si", 0.9687, 0.7028, 0.2793], ["Si", 0.1852, 0.5529, 0.2066], ["La", 0.8102, 0.2293, 0.3621], ["O", 0.0448, 0.2195, 0.3608], ["Si", 0.8793, 0.2703, 0.6569], ["Si", 0.3736, 0.9209, 0.4846], ["O", 0.7152, 0.6529, 0.1362], ["La", 0.9903, 0.068, 0.8701], ["O", 0.1206, 0.4515, 0.1321], ["O", 0.0216, 0.8184, 0.3329], ["Si", 0.8228, 0.534, 0.434], ["Si", 0.3359, 0.1402, 0.1309], ["O", 0.9023, 0.4227, 0.4094], ["O", 0.9516, 0.3933, 0.6572], ["O", 0.194, 0.7833, 0.7224], ["O", 0.0822, 0.7258, 0.9293], ["Si", 0.6097, 0.2777, 0.647], ["La", 0.4879, 0.4249, 0.3657], ["O", 0.2693, 0.8246, 0.4895], ["Si", 0.2593, 0.2016, 0.8799], ["O", 0.2696, 0.1051, 0.7769], ["La", 0.0578, 0.24, 0.1378], ["O", 0.4514, 0.741, 0.6913], ["Si", 0.3173, 0.4543, 0.8333], ["La", 0.7151, 0.436, 0.1047], ["O", 0.5952, 0.5197, 0.9362], ["La", 0.62, 0.6977, 0.3331], ["La", 0.6113, 0.9581, 0.614], ["La", 0.5144, 0.9553, 0.2382], ["O", 0.8924, 0.0321, 0.3491], ["O", 0.3598, 0.047, 0.4223], ["O", 0.8198, 0.9865, 0.9426], ["O", 0.2371, 0.6592, 0.1346], ["La", 0.0797, 0.5281, 0.9351], ["O", 0.9831, 0.8608, 0.7505], ["O", 0.9646, 0.5999, 0.7584], ["Si", 0.5715, 0.4899, 0.8035], ["O", 0.2093, 0.5076, 0.7595], ["O", 0.6672, 0.8763, 0.8042], ["O", 0.6385, 0.9009, 0.049], ["O", 0.6257, 0.302, 0.2722], ["La", 0.8435, 0.9708, 0.154], ["O", 0.0839, 0.5623, 0.5564], ["O", 0.1215, 0.0486, 0.5266], ["O", 0.7473, 0.2831, 0.5993], ["O", 0.535, 0.5248, 0.2124], ["O", 0.8475, 0.8854, 0.5335], ["O", 0.6836, 0.0962, 0.2041], ["O", 0.2495, 0.2265, 0.194], ["Si", 0.097, 0.8143, 0.8216], ["O", 0.4331, 0.5032, 0.7664], ["O", 0.5162, 0.3183, 0.548], ["O", 0.8682, 0.2936, 0.1823], ["O", 0.498, 0.8696, 0.439], ["O", 0.8816, 0.5541, 0.013]]}, "structure_after_r2scan": {"lattice_angstrom": [[11.19, 0.061, -0.355], [0.061, 12.096, -0.134], [-0.355, -0.134, 11.208]], "sites_fractional": [["O", 0.4483, 0.7953, 0.2028], ["La", 0.3741, 0.9004, 0.8161], ["La", 0.2519, 0.8397, 0.105], ["O", 0.9626, 0.2106, 0.5544], ["O", 0.4733, 0.6043, 0.5169], ["O", 0.6352, 0.2701, 0.0383], ["O", 0.3002, 0.3107, 0.7959], ["La", 0.8194, 0.727, 0.7329], ["O", 0.6719, 0.5275, 0.4126], ["O", 0.6278, 0.3604, 0.7493], ["Si", 0.7887, 0.9587, 0.4236], ["O", 0.1675, 0.9294, 0.8941], ["O", 0.0631, 0.6154, 0.2761], ["O", 0.2627, 0.5212, 0.3476], ["O", 0.6532, 0.7474, 0.5971], ["La", 0.0598, 0.896, 0.5295], ["O", 0.7581, 0.7539, 0.9443], ["O", 0.3145, 0.4808, 0.9603], ["Si", 0.6967, 0.8863, 0.9441], ["O", 0.4847, 0.1673, 0.186], ["O", 0.3451, 0.0118, 0.1185], ["La", 0.0891, 0.4121, 0.389], ["O", 0.3594, 0.1884, 0.9846], ["O", 0.9964, 0.0659, 0.0764], ["Si", 0.803, 0.6732, 0.0576], ["O", 0.683, 0.0486, 0.451], ["O", 0.8505, 0.5753, 0.5751], ["O", 0.409, 0.9608, 0.6189], ["Si", 0.6165, 0.2163, 0.1623], ["Si", 0.0865, 0.184, 0.4854], ["La", 0.2735, 0.6386, 0.5998], ["Si", 0.5462, 0.6661, 0.6305], ["O", 0.7299, 0.8753, 0.3193], ["O", 0.1883, 0.2772, 0.5187], ["O", 0.5752, 0.149, 0.6728], ["O", 0.1313, 0.2068, 0.9147], ["O", 0.3611, 0.7769, 0.9609], ["La", 0.458, 0.6219, 0.0456], ["O", 0.8509, 0.6424, 0.3535], ["O", 0.8972, 0.7451, 0.1521], ["O", 0.6263, 0.58, 0.719], ["Si", 0.9732, 0.5199, 0.645], ["La", 0.3567, 0.1581, 0.5859], ["O", 0.8857, 0.1987, 0.7737], ["Si", 0.9552, 0.7053, 0.2852], ["Si", 0.1883, 0.5587, 0.2244], ["La", 0.8175, 0.2264, 0.3606], ["O", 0.0404, 0.2134, 0.3491], ["Si", 0.8861, 0.2707, 0.6589], ["Si", 0.3761, 0.9116, 0.4802], ["O", 0.6893, 0.6406, 0.1294], ["La", 0.9859, 0.0549, 0.8717], ["O", 0.1305, 0.4485, 0.1582], ["O", 0.0055, 0.8153, 0.3485], ["Si", 0.8122, 0.5377, 0.4356], ["Si", 0.3507, 0.1462, 0.12], ["O", 0.8838, 0.4256, 0.4084], ["O", 0.9444, 0.3934, 0.6787], ["O", 0.1915, 0.7852, 0.7172], ["O", 0.0895, 0.7382, 0.9348], ["Si", 0.6152, 0.2714, 0.6375], ["La", 0.4847, 0.4335, 0.3725], ["O", 0.2632, 0.8283, 0.4815], ["Si", 0.2656, 0.1993, 0.8687], ["O", 0.2915, 0.1003, 0.7737], ["La", 0.0651, 0.2436, 0.1229], ["O", 0.441, 0.727, 0.7012], ["Si", 0.312, 0.4439, 0.8218], ["La", 0.7332, 0.4277, 0.1005], ["O", 0.5978, 0.5016, 0.9334], ["La", 0.596, 0.7055, 0.3323], ["La", 0.6249, 0.9613, 0.6232], ["La", 0.5292, 0.972, 0.2549], ["O", 0.8982, 0.0258, 0.3712], ["O", 0.3658, 0.0261, 0.4066], ["O", 0.8161, 0.9581, 0.9311], ["O", 0.2392, 0.6398, 0.1302], ["La", 0.0978, 0.5535, 0.9489], ["O", 0.9826, 0.8602, 0.7524], ["O", 0.9742, 0.5971, 0.7639], ["Si", 0.5736, 0.4773, 0.7942], ["O", 0.203, 0.5152, 0.7601], ["O", 0.6069, 0.8914, 0.8263], ["O", 0.649, 0.9101, 0.0733], ["O", 0.6371, 0.3155, 0.2664], ["La", 0.8531, 0.9667, 0.1597], ["O", 0.0763, 0.5378, 0.5525], ["O", 0.1398, 0.0671, 0.5276], ["O", 0.7518, 0.276, 0.5856], ["O", 0.4973, 0.5511, 0.2288], ["O", 0.8328, 0.9002, 0.5495], ["O", 0.7068, 0.1147, 0.2037], ["O", 0.2566, 0.2118, 0.1954], ["Si", 0.107, 0.8206, 0.826], ["O", 0.4298, 0.4821, 0.7534], ["O", 0.5113, 0.308, 0.538], ["O", 0.8832, 0.3141, 0.1805], ["O", 0.5042, 0.859, 0.4441], ["O", 0.8762, 0.5667, 0.0119]]}, "run_times": ["r²SCAN and HSE06 on the channel in our DFT code, 2 runs (3 to 12 atoms): 24 to 45 s each on 16 vCPUs (AMD EPYC, Intel Xeon).", "melt, quench and vibrations of the glass with PET-MAD, 6 runs (99 atoms): 2,179 to 2,580 s each on 4 vCPUs (AMD EPYC).", "r²SCAN relaxation of the glass in our DFT code, 6 runs (99 atoms): 121 to 336 s each on 16 vCPUs (AMD EPYC, Intel Xeon).", "levels of the glass in our DFT code, once with HSE06 and twice with dielectric-dependent PBE0, 6 runs (99 atoms): 197 to 767 s each on 16 vCPUs (AMD EPYC, Intel Xeon).", "melt and quench of the film with PET-MAD, 16 runs (133 atoms): 1,903 to 3,085 s each on 4 vCPUs (AMD EPYC).", "relaxation of the sheet on the film with PET-MAD and D3, 16 runs (169 atoms): 377 to 664 s each on 4 vCPUs (AMD EPYC).", "r²SCAN+rVV10 relaxation of the stack in our DFT code, 16 runs (169 atoms): 89 to 166 s each on 16 vCPUs (AMD EPYC, Intel Xeon)."]}